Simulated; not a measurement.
{"formula": "YMo2SbO9", "space_group": "C2/c", "property": "point defect", "of": {"defect": "Nb on Mo's site", "site": ["Mo", "8f", 0.1533, 0.1067, 0.0267]}, "method": {"name": "r²SCAN supercell at one k-point, searched from several starting structures in PBEsol, corrected for its size, and set against HSE06's band edges", "program": "VASP 6.6.1, with our DFT code for the band edges and the permittivity, and pydefect 0.10.1 for the correction", "known_error": "Twenty-four acceptors' levels were 0.26 eV from measured ones on average, and mostly too deep; formation energies were 0.5 eV off for Schottky and Frenkel pairs, nearly all in halides, and a like calculation of neutral oxygen vacancies was 0.8 eV off."}, "notes": ["This Nb has no valence electron left to give once the defect's charge is −1, so at +3 the further holes are on the host's atoms. Only the nearest neighbours are listed, so longer bonds may be left out.", "The remaining notes are on the crystal's structure and ground state.", "In a wide-gap oxide of Ti, V, Nb, Ta, Mo or W, the gap in r²SCAN is typically 0 to 15% below the measured edge of absorption, by our tests."], "caution": "Some of these results are doubtful; see the notes after them.", "structure": {"cell": {"a": 12.914, "b": 14.119, "c": 10.712, "beta": 123.86}, "sites": [["Y", "4e", 0, 0.1258, 0.25], ["Y", "4e", 0, 0.6714, 0.25], ["Mo", "8f", 0.1533, 0.1067, 0.0267], ["Mo", "8f", 0.2464, 0.1879, 0.6957], ["Sb", "8f", 0.135, 0.4822, 0.5343], ["O", "8f", 0.0182, 0.4416, 0.6011], ["O", "8f", 0.0806, 0.0147, 0.899], ["O", "8f", 0.0831, 0.2141, 0.9341], ["O", "8f", 0.1176, 0.263, 0.2729], ["O", "8f", 0.1343, 0.0883, 0.176], ["O", "8f", 0.1402, 0.1648, 0.5046], ["O", "8f", 0.1791, 0.269, 0.7549], ["O", "8f", 0.1876, 0.4085, 0.9231], ["O", "8f", 0.2133, 0.4232, 0.2013]], "relaxed_in": "r²SCAN", "starting_structure": "a calculated one from the Materials Project"}, "values": {"stable_charges": null, "transition_levels": null}, "ground_state": {"method": "r²SCAN", "program": "our DFT code", "energy_above_hull_meV_per_atom": 0, "magnetic_order": "none"}, "notes_on_the_results": {"notes": ["Charges from +3 to −1 were calculated, in a supercell of 52 atoms whose images lie 9.6 Å apart. There, at one mean-value k-point, away from Γ, VASP relaxed 17 defect structures with PBEsol, and then, with r²SCAN, the best at each charge that the defect held. A relaxation stops, often at its first step in the second functional, once it is predicted to gain under 4 meV more in the first or 8 meV in the second, and that gain is counted. One that runs out of steps may have up to 50 meV left. The size correction (after Kumagai and Oba) uses a static permittivity of 9.2 to 13.6 by axis. Of two sites it is on the one that is lowest at a charge of −1, by 0.03 eV in PBEsol. Its other charges were started only there, and on another site its levels may differ.", "The band edges are HSE06's, by our DFT code, 4.2 eV apart. Aligned by the mean electrostatic potential, HSE06's valence-band top lies 0.44 eV below r²SCAN's, and its conduction-band bottom 0.36 eV above r²SCAN's, whose gap is 3.43 eV with the supercell's settings. These values leave out spin–orbit coupling, which hardly changes the ground state's gap. Unless it is said below, a deep level stays put while those edges move, so its depth changes by that edge's shift.", "The defect's levels aren't settled, since at a charge of +3 and +1 the whole cell rearranged. Started from the same rearrangement, the perfect supercell gains nothing that matters in PBEsol, so the rearrangement is the defect's own, and reaches too far for this cell.", "The study goes on without counting those runs of the defect, so none of the numbers below is settled. As the Fermi level rises through the gap, the defect's charge goes from +3 to 0, then −1. (+3/0) isn't settled: it comes out 0.68 eV above the valence-band top and 3.55 eV below the conduction-band bottom, but would move towards the trapped hole's level by as much as that one is too deep, divided by its change of charge. The crossing (+3/−1) doesn't depend on that, and lies 0.78 eV above the valence-band top. (0/−1) lies 1.08 eV above the valence-band top and 3.15 eV below the conduction-band bottom: its hole traps itself on a single O (one with 1 Nb and 1 Y neighbours). That comes from the closed shell's own orbital, counted from the band edge, which avoids the self-interaction that spreads such a carrier. This level moves with that edge, so HSE06's shift is no part of its depth. A missing state could only deepen the acceptor level.", "At a charge of −1, it has 4 O at 1.83 to 1.94 Å, where Mo had 4 O at 1.73 to 1.82 Å. At a charge of +3, it has 5 O at 1.79 to 2.06 Å, where Mo had 4 O at 1.73 to 1.82 Å, and lies 0.8 Å off the site, and one O atom has moved 1.6 Å off its site, and two O have formed a bond of 1.49 Å. At a charge of 0 the defect has the trapped hole. 65% of its orbital is on one O, with 14% on another O nearby. The first O's bond to Nb, of 1.83 Å, lengthens by 0.11 Å, and its bond to Y, of 2.26 Å, lengthens by 0.15 Å.", "Formation energy, not settled: 1.99 eV with the Fermi level in mid-gap (1.01 eV at the valence-band top and −0.12 eV at the conduction-band bottom), under the conditions of growth that favour the defect most, with chemical potentials, counted from the elements at 0 K, of −6.00 eV for Nb and −3.38 eV for Mo, in equilibrium with solid Y₂Mo₃O₁₂ (structure by analogy), solid SbO₂ from the Materials Project and solid NbSbO₄ from the Materials Project. Where the energy is below zero, the defect would form until it had moved the Fermi level.", "At a charge of 0 the defect can capture an electron from the conduction-band bottom, which frees 3.15 eV. Its luminescence isn't settled, since its levels aren't, so these numbers are only for information. The atoms then move, by 3.0 amu^½ Å in mass-weighted distance, and give 1.02 eV to phonons, so the emission peaks at 2.13 eV. Of that relaxation, 0.36 eV is the correction for the cell's size, mostly for the ions' polarisation beyond it. The motion and its forces are only those within the cell. By the forces that set off that motion, the phonons' mean energy is 60 meV, and so the Huang–Rhys factor is 17. That makes the band 0.58 eV wide at half its height in the cold, and 0.64 eV at 300 K. The two states' parabolas cross 1.1 eV up, which is the classical barrier to capture without light. Any error in HSE06's gap passes into these energies.", "At a charge of +3 and +1 at least one starting structure didn't settle, or rearranged the whole cell, and is left out. Where Nb has a partly filled d or f shell, its levels are less sure, since r²SCAN misplaces such a shell.", "These further numbers aren't settled. States at a charge of +3 and +1 aren't counted, since the whole cell rearranged. If they are counted, then by r²SCAN's own states, at +3, +2, +1, 0 and −1, without the trapped one, (+3/+1) lies 0.69 eV above the valence-band top, and (+1/−1) lies 1.33 eV above the valence-band top."]}, "run_times": {"this_property": ["Our DFT code, r²SCAN single point (52 atoms, 18 k-points): 14 s on 16 vCPUs (AMD EPYC).", "Our DFT code, HSE06 single point with band energies (52 atoms, 8 k-points, bands at 2 k-points): 4.5 min on 32 vCPUs (AMD EPYC).", "Our DFT code, r²SCAN single point with band energies (52 atoms, 3×3×3 k-mesh, bands at 4 k-points): 19 s on 16 vCPUs (AMD EPYC).", "Our DFT code, r²SCAN DFPT Γ-point phonons, permittivity and Born charges with their ground state (52 atoms, 18 k-points, further k-points of its own for the field's response): 5.3 min on 16 vCPUs (AMD EPYC).", "pydefect, finite-size charge corrections, 26 runs: 1 to 2 s each on 4 vCPUs, summing to 51 s.", "Its runs, timed or not, include those on the perfect crystal, and any on an element, but not those behind its hull of competing phases."]}}